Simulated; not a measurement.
{"formula": "K3La2CeSe6", "space_group": "C2/m", "property": "magnetic ground state among collinear orders", "method": {"name": "r²SCAN+rVV10", "program": "dft", "known_error": "On compounds of Ce, Yb and the actinides in our tests, it told rightly whether a magnet has a net moment or is an antiferromagnet in 29 of 41, and gave moments to 30 of 43 that have no magnetic order. Its competing phases and elements may have used any of our builds. Put on one zero, their energies agreed within 0.13 meV per atom in nine of ten, but about one magnetic run in fifty ended in another state."}, "notes": ["The moments are spins alone, and a site's is that within a sphere whose radius is about 0.4 of its atom's shortest bond.", "r²SCAN leaves the 4f electron of trivalent Ce at the Fermi level, which can make an insulator a metal. A partly filled 4f shell has several states in r²SCAN, and a calculation can end in one that is up to 0.1 eV per atom above the lowest.", "The moment on Ce is the spin alone, without the orbital moment, which opposes the spin and is usually larger."], "caution": "Some of these results are doubtful; see the notes after them.", "structure": {"cell": {"a": 7.62, "b": 13.2, "c": 7.953, "beta": 108.63}, "sites": [["K", "2a", 0, 0, 0], ["K", "4g", 0, 0.3332, 0], ["La", "4h", 0, 0.1666, 0.5], ["Ce", "2d", 0, 0.5, 0.5], ["Se", "4i", 0.2409, 0, 0.715], ["Se", "8j", 0.2371, 0.3346, 0.715]], "relaxed_in": "r²SCAN+rVV10", "starting_structure": "a calculated one from the Alexandria database"}, "values": {"magnetic_order": "ferromagnetic", "kind_of_order_is_decided_in_this_method": false, "net_moment_μB_per_formula_unit": 1.0, "magnetisation_T": 0.031, "site_moments_μB": {"Ce": 1.01}, "list_of_orders": [{"order": "spins opposed in none of the Ce–Ce pairs at 7.62 Å and all at 7.95 Å", "energy_meV_per_magnetic_atom": 0.0}, {"order": "parallel spins", "energy_meV_per_magnetic_atom": 0}, {"order": "spins opposed in 2/3 of the Ce–Ce pairs at 7.62 Å and none at 7.95 Å", "energy_meV_per_magnetic_atom": 0.1}, {"order": "spins opposed in 2/3 of the Ce–Ce pairs at 7.62 Å and all at 7.95 Å", "energy_meV_per_magnetic_atom": 0.2}]}, "ground_state": {"method": "r²SCAN+rVV10", "program": "dft", "energy_above_hull_meV_per_atom": 0}, "notes_on_the_results": {"notes": ["By their coarse meshes of k-points, the list's energies can be several meV off.", "The magnetic order is undecided, since the lowest states are too close to rank with confidence. One of them has opposed spins and no net moment, and the values are for another. The spins lie 7.6 Å or more apart and hardly couple, so they would be paramagnetic at all but the lowest temperatures.", "This is the lowest state found from seven collinear starts. The list's distances and energies, per Ce, are from rougher runs with fewer k-points, on the structure relaxed from parallel spins. With the full k-points, and relaxed only where that promised a gain, the best other state lies within 0.1 meV per Ce of it. The list leaves out the state without moments, which lies at +683.", "Beside the open 4f shell of trivalent Ce, the gap in r²SCAN+rVV10 usually opens at the 4f levels, and one of this size was typically a third of HSE06's in our tests."]}}